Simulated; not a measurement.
{"formula": "Ag2PdO2", "space_group": "Immm", "property": "relaxed structure and ground state", "method": {"name": "r²SCANh", "program": "dft", "in_general": "The crystal is relaxed with density functional theory in a plane-wave PAW code, using r²SCANh, a hybrid of r²SCAN with a tenth of exact exchange, with spin. DFT starts from a learned potential's guess (PET-MAD or PET-OMat) where that lies near the starting structure, and from the starting structure too where the guess goes far. A few collinear magnetic orders are tried wherever a moment survives, and the relaxation keeps the starting symmetry unless such an order lowers it. All this is at 0 K, for perfectly ordered crystals, without zero-point energy, spin–orbit coupling, a Hubbard U or long-range dispersion forces. Here r²SCAN relaxes each crystal first and searches its magnetic orders. r²SCANh then relaxes it again on a coarser k-mesh, and its energy is corrected to the usual mesh by the change that r²SCAN shows between the two. That leaves an error of about 2 meV per atom in an insulator, and up to 20 in a metal. Where both functionals give a crystal no moments and a gap of over 0.15 eV, and r²SCAN shows that the coarser mesh displaces its structure, that is corrected in the same way."}, "values": {"volume_Å3_per_atom": 13.61, "density_g_per_cm3": 8.64, "formation_energy_eV_per_atom": -0.32, "band_gap_eV": 0.91, "least_direct_gap_eV": 1.96, "magnetic_order": "none"}, "structure": {"cell": {"a": 3.008, "b": 4.538, "c": 9.971}, "sites": [["Ag", "4i", 0, 0, 0.3562], ["Pd", "2a", 0, 0, 0], ["O", "4j", 0.5, 0, 0.1372]], "relaxed_in": "r²SCANh", "starting_structure": "a measured one from the Crystallography Open Database", "before_relaxation": {"space_group": "Immm", "cell": {"a": 3.008, "b": 4.555, "c": 9.898}, "sites": [["Ag", "4i", 0, 0, 0.3576], ["Pd", "2a", 0, 0, 0], ["O", "4j", 0.5, 0, 0.1373]]}}, "measured": ["Measured at an unlisted temperature: a = 3.008 Å, b = 4.555 Å and c = 9.898 Å (Schreyer and Jansen, Solid State Sciences, 2001; COD 1509691). The relaxed volume is 0.4% larger. In the measured cell, the relaxed fractional coordinates put every atom within 0.02 Å of its measured place."], "notes_on_the_results": {"notes": ["Relaxed Ag₂PdO₂: space group Immm, 5 atoms in the primitive cell, 13.61 Å³ per atom, 8.64 g/cm³", "Neighbours: Ag has 4 O (2 at 2.27 and 2 at 2.65 Å, the nearest two 177° apart), 3 Ag (1 at 2.87 and 2 at 3.01 Å) and 4 Pd at 3.08 Å. Pd has 4 O at 2.03 Å, 2 Pd at 3.01 Å and 8 Ag at 3.08 Å. O has 2 Pd at 2.03 Å (95° apart) and 4 Ag (2 at 2.27 and 2 at 2.65 Å).", "Formation energy: −0.320 eV per atom, from fcc Ag (space group Fm-3m), fcc Pd (space group Fm-3m, ferromagnetic in the lowest state that our search found in r²SCANh, unlike the real metal) and O₂ molecules.", "Magnetism: no moments. No lower state with moments came from a search in r²SCAN, or from a start with high spins in r²SCANh.", "r²SCAN had relaxed the crystal to 13.62 Å³ per atom.", "Band gap (r²SCANh): 0.91 eV, indirect, from the zone-boundary point k = (0.5, 0.5, 0.5) to Γ. The least direct gap is 1.96 eV, at Γ. On this structure r²SCAN's gap is 0.21 eV, and its least direct gap is 1.13 eV. Here k is in the reciprocal axes of the conventional cell."]}, "run_times": {"this_calculation": ["r²SCAN single point, 6 runs (5 atoms): from 3 s (135 k-points) to 15 s (135 k-points, spin-polarised) on 4 vCPUs (AMD EPYC), summing to 50 s.", "r²SCAN relaxation, 2 runs (5 atoms): 23 s (320 k-points, 9 steps) and 25 s (512 k-points, 2 steps) on 4 vCPUs (AMD EPYC).", "r²SCANh single point, 6 runs (5 atoms): from 14 s (135 k-points) to 33 s (135 k-points, spin-polarised) on 16 vCPUs, summing to 2.0 min.", "PBEsol+U single point (5 atoms, 48 k-points, spin-polarised): 3 s on 4 vCPUs (AMD EPYC).", "r²SCANh relaxation (5 atoms, 135 k-points, 7 steps): 63 s on 16 vCPUs (AMD EPYC).", "r²SCAN single point with band energies, 2 runs (5 atoms, 320 k-points): 4 s (bands at 21 k-points) and 8 s (bands at 307 k-points) on 4 vCPUs (AMD EPYC).", "r²SCANh single point with band energies (5 atoms, 243 k-points, bands at 6 k-points): 53 s on 16 vCPUs (AMD EPYC).", "Together these used 71 vCPU-minutes."]}}